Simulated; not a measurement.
{"formula": "La5Mg24", "space_group": "I-43m", "property": "relaxed structure and formation energy", "method": {"name": "r²SCAN", "program": "dft", "known_error": "On alloys and other crystals with few anions or none in our tests, it missed measured formation enthalpies by 0.05 eV per atom and volumes by 1.5% on average. Its competing phases and elements may have used any of our builds. Put on one zero, their energies agreed within 0.13 meV per atom in nine of ten, but about one magnetic run in fifty ended in another state."}, "notes": ["A learned potential took the relaxation's first steps, and DFT finished it. No distortion of lower symmetry was looked for, except any that an order of spins or orbitals brings, so the crystal may be unstable against one.", "The hull is built from a list of measured and predicted phases of these elements, in the same method. Most of those were relaxed by a learned potential and then loosely by DFT, which in a few left the potential's cell as it was.", "The states at the Fermi level are averaged over about 0.1 eV.", "A label such as La1 counts that element's sites, in the structure's order.", "The formation energy is relative to double hcp La and hcp Mg.", "Our list of phases has no other structure of this formula, so none was compared."], "values": {"formation_energy_eV_per_atom": -0.053, "energy_above_hull_meV_per_atom": 67, "cohesive_energy_eV_per_atom": 2.15, "band_gap_eV": 0.0, "states_at_fermi_level_per_eV_per_atom": 0.73, "unenhanced_sommerfeld_coefficient_mJ_per_K2_per_mol_of_atoms": 1.72, "density_g_per_cm3": 2.8, "volume_Å3_per_atom": 26.15, "magnetic_order": "none", "dimensions_of_bonding": 3, "is_polar": false, "nearest_neighbours_Å": {"Mg–Mg": 2.95, "La–Mg": 3.33}, "neighbours": {"La1": "12 Mg at 3.58 Å and 4 La at 3.72 Å", "La2": "15 Mg at 3.33 to 3.73 Å and 1 La at 3.72 Å", "Mg1": "8 Mg at 2.95 to 3.47 Å and 4 La (2 at 3.56, 1 at 3.58 and 1 at 3.63 Å) [distorted icosahedron]", "Mg2": "11 Mg at 2.95 to 3.47 Å and 2 La at 3.33 and 3.73 Å"}, "lowest_mixture_of_other_formulas": [{"formula": "La2Mg17", "space_group": "P6_3/mmc", "share_of_atoms": 0.536, "formation_energy_eV_per_atom": -0.093, "structure_is_from": "the Materials Project"}, {"formula": "LaMg3", "space_group": "Fm-3m", "share_of_atoms": 0.464, "formation_energy_eV_per_atom": -0.152, "structure_is_from": "the Materials Project"}], "energy_above_that_mixture_meV_per_atom": 67}, "structure": {"cell": {"a": 11.49}, "sites": [["La", "2a", 0, 0, 0], ["La", "8c", 0.1871, 0.1871, 0.1871], ["Mg", "24g", 0.0907, 0.0907, 0.716], ["Mg", "24g", 0.1421, 0.1421, 0.4699]], "relaxed_in": "r²SCAN", "before_relaxation": {"source": "a guess, made by putting other elements into another crystal's structure, and relaxing or resizing it with learned potentials", "space_group": "I-43m", "cell": {"a": 11.433}, "sites": [["La", "2a", 0, 0, 0], ["La", "8c", 0.1859, 0.1859, 0.1859], ["Mg", "24g", 0.0913, 0.0913, 0.7166], ["Mg", "24g", 0.144, 0.144, 0.4683]]}}, "notes_on_the_results": {"notes": ["The relaxed crystal is itself among the listed phases, one built by analogy with a form of Tb₅Mg₂₄.", "No moments survive from a start with parallel spins. The first, coarse run had moments, which died in the relaxation."]}, "run_times": {"relaxation_and_ground_state": ["The learned potential PET-MAD, first guess at the structure, which DFT may not use (29 atoms): 11 s on 4 vCPUs (AMD EPYC).", "r²SCAN single point, 2 runs (29 atoms): 21 s (4×4×4 k-mesh, light settings) and 75 s (3×3×3 k-mesh, spin-polarised) on 4 vCPUs (Intel Xeon).", "r²SCAN single point, 2 runs (29 atoms): 17 s (5×5×5 k-mesh) and 22 s (4×4×4 k-mesh, spin-polarised, light settings) on 16 vCPUs (Intel Xeon).", "r²SCAN relaxation, 2 runs (29 atoms, 4×4×4 k-mesh, spin-polarised, 5 steps): 53 to 85 s each on 16 vCPUs (Intel Xeon).", "r²SCAN single point with band energies (29 atoms, 4×4×4 k-mesh, bands at 32 k-points): 40 s on 16 vCPUs (Intel Xeon).", "Together these used 65 vCPU-minutes."]}}